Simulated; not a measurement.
{"material": "amorphous SiO₂/largely crystalline HfO₂ with an oxide layer of 75% V and 25% Sc", "family": "dipole layers between amorphous silica and largely crystalline hafnia", "design": {"dopant": "V", "codopant": "Sc", "share": 25}, "added_cations_1e14_per_cm2": {"Sc": 1.81, "V": 5.44}, "method": "Learned potentials made this structure. NEP89 quenched the two films, and PET-MAD relaxed them, and then, with every mass set to 25 u, melted the middle of the stack at 5000 K, held it at 3200 K for 4.5 ps, cooled it to 1400 K in 9 ps and then to 100 K, and relaxed it. r²SCAN at 500 eV (PAW, Γ point, dipole correction) then relaxed it for up to 12 steps, towards 0.12 eV/Å. Atoms tagged 0 stayed where the potentials put them, and those tagged 2 moved as one body. The undoped stacks' and crystalline oxides' values were calculated beforehand in the DFT code, with the same PAW files. A threshold shift is the vacuum step of a blank, which is the same stack with a layer of HfO₂, less this stack's.", "check_against_measurements": "This method missed its check: for six elements, differences between mean shifts were 0.32 V off, where 0.25 was allowed and predicting no change gives 0.44. That supports a large change's direction, and not its size. The other quantities are unchecked. Measured with Sc alone, in other stacks: −0.05 V for a whole film of its oxide, with fixed charge taken out (Adachi et al., ECS Transactions 11(4), 157, 2007). No measured shift was compared for V.", "limits": "There is no silicon channel, gate metal or fixed charge, and the layer was put at the interface by hand. The potentials have no explicit long-range electrostatics. PET-MAD's energies favour large dipoles more than r²SCAN's do, so it probably exaggerates differences between layers. The slab's free faces can set its gap. The melt's height is fixed by an assumed volume for each oxide, which the added thickness mostly repeats.", "note": "This is one small glass. Its step scatters from glass to glass by 0.6 to 1.2 V, depending on the layer, so only the mean of many is a prediction. A state's shares are as the DFT code divides it among the atoms, and another division would give other shares.", "zero_of_the_shifts": "The blank only adds HfO₂ to HfO₂, which should shift nothing, yet its vacuum step lies 0.26 ± 0.05 V from that of the stack with no layer, for an unknown cause. So the zero of these shifts is unsure by about that much, and those from the blank were mostly more negative than the measured ones. This layer's mean shift is negative from the blank and positive from the stack with no layer, so the calculation doesn't show which way it moves a threshold.", "threshold_shift_of_all_cells_V": {"mean": -0.127, "standard_error": 0.072, "cells": 121, "mean_from_the_stack_with_no_layer": 0.141}, "r2SCAN": {"vacuum_step_hafnia_less_silica_eV": -1.806, "slab_gap_eV": 2.489, "highest_filled_state_shares": {"O": 0.96, "Si": 0.0, "Hf": 0.04, "V": 0.0, "Sc": 0.0}, "lowest_empty_state_shares": {"O": 0.26, "Si": 0.0, "Hf": 0.04, "V": 0.7, "Sc": 0.01}, "threshold_shift_V": 0.577, "largest_force_left_eV_per_angstrom": 0.046, "dopants": {"Sc": {"effective_coordination_number": 5.2, "oxygen_bond_angstrom": 2.104, "share_of_its_oxygens_on_Si": 0.09, "share_of_its_oxygens_on_Hf": 0.64}, "V": {"effective_coordination_number": 3.87, "oxygen_bond_angstrom": 1.72, "share_of_its_oxygens_on_Si": 0.2, "share_of_its_oxygens_on_Hf": 0.6}}, "Si_O_Si_bridges": 44, "oxygens_on_one_Si": 8, "O_O_bonds": 0}, "structure_from_the_learned_potentials": {"cell_angstrom": [10.5, 10.5, 30.0], "elements": "O Si O O Si Si O O O O O Si O Si O Si O O Si O O O O Si Si O Si O Si O Si O O O Si Si O O Si O O O Si O Si O Si Si Si O O O Si Si O O O Si O O O O O O O Si O O O O O O O O O Hf Hf O O O O O O O O Hf O O O O O O O Hf O O O O O O Hf Hf O O O O Hf O Hf Hf O O O Hf Hf O O O O Hf O O O Hf O Hf O O O Hf Hf Hf O Hf O Hf O Hf Hf Hf Hf O O Hf V O O V V O O O V O O O O V O O O O O O O Sc V O O Sc", "tags": "10000011001001100010110110111100101010111001000100110000111000100000101021221112222212211222121221111221111112211112122111212222222222111122111111111111111111111111111111", "positions_angstrom": [[8.34, 9.486, 9.808], [5.124, 1.172, 6.404], [5.323, 3.706, 8.742], [8.865, 1.651, 6.107], [7.66, 2.62, 6.626], [10.136, 1.412, 7.077], [6.814, 10.284, 14.467], [3.925, 0.395, 10.619], [8.237, 4.099, 6.374], [4.528, 6.225, 8.748], [0.526, 7.914, 12.454], [8.641, 9.618, 8.234], [7.549, 8.554, 5.382], [4.707, 1.532, 11.46], [3.581, 2.618, 11.843], [0.167, 6.698, 8.768], [8.772, 8.165, 7.532], [3.753, 8.69, 9.209], [2.954, 10.018, 9.638], [9.89, 0.076, 7.956], [9.239, 3.834, 10.264], [5.563, 1.255, 12.876], [0.75, 8.021, 7.972], [9.786, 7.185, 11.757], [1.377, 9.275, 12.179], [2.434, 0.303, 8.268], [7.324, 8.665, 10.782], [8.332, 7.901, 11.798], [2.513, 3.7, 11.231], [3.33, 4.537, 10.153], [5.025, 7.752, 8.793], [9.002, 6.321, 5.564], [5.979, 1.933, 10.506], [10.246, 2.674, 8.106], [9.861, 1.104, 12.105], [6.013, 2.256, 8.939], [0.32, 10.416, 12.575], [3.163, 4.462, 7.345], [10.319, 2.738, 9.768], [2.044, 4.631, 12.467], [6.465, 9.612, 11.784], [3.552, 1.296, 6.024], [1.809, 5.321, 7.042], [4.806, 8.327, 15.114], [9.44, 5.14, 6.592], [1.423, 5.681, 8.596], [2.34, 0.419, 6.658], [2.178, 5.076, 14.024], [8.935, 7.883, 5.924], [7.305, 10.165, 7.51], [1.745, 9.52, 10.604], [7.09, 5.312, 11.09], [4.047, 4.688, 8.737], [1.264, 8.144, 6.423], [5.156, 1.198, 8.042], [0.493, 4.634, 6.322], [6.247, 7.901, 9.863], [6.87, 0.203, 12.893], [9.901, 1.342, 10.498], [9.471, 5.82, 8.07], [0.996, 1.225, 6.252], [10.416, 8.448, 5.519], [9.58, 5.709, 12.382], [2.024, 6.709, 6.176], [6.22, 2.295, 5.914], [6.49, 9.203, 6.461], [7.465, 2.416, 8.23], [5.609, 8.139, 7.317], [10.21, 7.085, 10.211], [2.268, 9.375, 6.136], [1.298, 3.058, 10.37], [5.518, 10.246, 5.727], [4.265, 5.069, 24.568], [8.668, 1.63, 18.768], [6.749, 10.318, 22.8], [8.224, 3.319, 24.187], [9.391, 6.249, 20.289], [7.999, 3.887, 17.559], [9.046, 5.116, 15.456], [1.499, 3.315, 22.801], [4.267, 8.567, 24.564], [6.746, 3.32, 22.804], [9.472, 3.327, 22.6], [4.267, 1.568, 24.565], [8.017, 3.668, 13.04], [5.634, 5.069, 23.094], [4.224, 10.32, 22.607], [0.377, 3.601, 18.698], [4.37, 2.414, 16.257], [1.499, 6.815, 22.803], [1.825, 1.563, 24.615], [9.519, 1.571, 24.553], [6.348, 4.125, 15.231], [0.386, 5.066, 23.086], [6.818, 1.522, 17.102], [7.079, 8.57, 24.616], [1.824, 5.063, 24.616], [0.23, 1.598, 20.926], [7.102, 8.974, 17.471], [9.933, 6.184, 18.237], [0.292, 4.637, 17.044], [0.389, 8.564, 23.084], [4.221, 6.821, 22.609], [5.419, 5.114, 20.972], [5.064, 8.554, 20.939], [0.865, 4.53, 14.832], [6.59, 1.313, 19.142], [5.449, 1.53, 20.966], [4.065, 6.628, 20.534], [0.389, 1.565, 23.083], [7.08, 1.568, 24.614], [8.292, 7.815, 19.531], [7.141, 6.287, 17.011], [9.561, 0.042, 20.355], [4.427, 3.346, 20.547], [1.825, 8.567, 24.615], [5.227, 10.36, 18.954], [6.748, 6.818, 22.805], [1.502, 10.316, 22.798], [6.517, 5.125, 18.639], [0.995, 8.129, 17.724], [8.313, 0.801, 12.533], [9.518, 5.071, 24.56], [9.578, 3.38, 14.36], [9.519, 8.567, 24.556], [8.225, 6.817, 24.188], [4.219, 3.324, 22.61], [9.472, 6.82, 22.599], [7.077, 5.068, 24.618], [2.97, 3.314, 24.194], [8.226, 10.317, 24.185], [5.636, 1.568, 23.093], [9.475, 10.319, 22.599], [2.972, 10.315, 24.191], [0.181, 8.736, 20.8], [6.869, 8.537, 15.511], [7.563, 10.318, 20.203], [1.275, 3.337, 20.341], [2.971, 6.814, 24.194], [5.637, 8.569, 23.093], [6.449, 8.694, 19.36], [5.841, 3.228, 19.095], [0.353, 5.059, 21.007], [9.315, 8.151, 17.626], [8.513, 2.364, 17.161], [7.933, 5.092, 20.048], [2.679, 9.242, 13.143], [3.813, 4.011, 16.363], [1.345, 8.709, 19.274], [5.475, 6.877, 19.072], [4.498, 7.244, 12.693], [2.277, 4.316, 17.069], [7.338, 5.486, 15.48], [10.01, 9.804, 18.595], [2.379, 7.484, 19.926], [3.544, 4.441, 14.673], [2.393, 6.667, 14.291], [3.658, 7.879, 13.865], [10.129, 2.796, 16.389], [2.923, 2.039, 20.278], [8.184, 2.167, 15.257], [8.875, 8.318, 15.758], [10.426, 2.381, 12.914], [2.961, 4.726, 20.265], [6.987, 6.752, 14.435], [6.15, 2.06, 15.245], [8.384, 4.59, 11.633], [2.322, 10.057, 19.348], [4.822, 4.911, 17.359], [3.915, 0.108, 20.51]]}, "structure_after_r2SCAN": {"cell_angstrom": [10.5, 10.5, 30.0], "elements": "O Si O O Si Si O O O O O Si O Si O Si O O Si O O O O Si Si O Si O Si O Si O O O Si Si O O Si O O O Si O Si O Si Si Si O O O Si Si O O O Si O O O O O O O Si O O O O O O O O O Hf Hf O O O O O O O O Hf O O O O O O O Hf O O O O O O Hf Hf O O O O Hf O Hf Hf O O O Hf Hf O O O O Hf O O O Hf O Hf O O O Hf Hf Hf O Hf O Hf O Hf Hf Hf Hf O O Hf V O O V V O O O V O O O O V O O O O O O O Sc V O O Sc", "tags": "10000011001001100010110110111100101010111001000100110000111000100000101021221112222212211222121221111221111112211112122111212222222222111122111111111111111111111111111111", "positions_angstrom": [[8.335, 9.488, 9.808], [5.124, 1.172, 6.404], [5.323, 3.706, 8.742], [8.865, 1.651, 6.107], [7.66, 2.62, 6.626], [10.136, 1.412, 7.077], [6.585, 10.099, 14.337], [3.836, 0.406, 10.618], [8.237, 4.099, 6.374], [4.528, 6.225, 8.748], [0.434, 7.877, 12.41], [8.641, 9.618, 8.234], [7.549, 8.554, 5.382], [4.621, 1.548, 11.428], [3.515, 2.638, 11.839], [0.167, 6.698, 8.768], [8.772, 8.165, 7.532], [3.753, 8.69, 9.209], [2.916, 9.997, 9.624], [9.89, 0.076, 7.956], [9.23, 3.86, 10.231], [5.446, 1.218, 12.849], [0.75, 8.021, 7.972], [9.684, 7.164, 11.726], [1.256, 9.246, 12.11], [2.434, 0.303, 8.268], [7.289, 8.667, 10.74], [8.251, 7.918, 11.804], [2.432, 3.681, 11.186], [3.279, 4.514, 10.128], [5.025, 7.752, 8.793], [9.002, 6.321, 5.564], [5.924, 1.925, 10.507], [10.246, 2.674, 8.106], [9.718, 1.058, 12.038], [6.013, 2.256, 8.939], [0.178, 10.369, 12.483], [3.163, 4.462, 7.345], [10.269, 2.723, 9.751], [1.822, 4.592, 12.371], [6.35, 9.612, 11.664], [3.552, 1.296, 6.024], [1.809, 5.321, 7.042], [4.467, 8.145, 15.027], [9.44, 5.14, 6.592], [1.423, 5.681, 8.596], [2.34, 0.419, 6.658], [1.824, 4.967, 13.952], [8.935, 7.883, 5.924], [7.305, 10.165, 7.51], [1.682, 9.486, 10.555], [7.038, 5.349, 10.907], [4.047, 4.688, 8.737], [1.264, 8.144, 6.423], [5.156, 1.198, 8.042], [0.493, 4.634, 6.322], [6.26, 7.859, 9.828], [6.737, 0.142, 12.824], [9.756, 1.342, 10.445], [9.471, 5.82, 8.07], [0.996, 1.225, 6.252], [10.416, 8.448, 5.519], [9.439, 5.691, 12.334], [2.024, 6.709, 6.176], [6.22, 2.295, 5.914], [6.49, 9.203, 6.461], [7.465, 2.416, 8.23], [5.609, 8.139, 7.317], [10.125, 7.081, 10.186], [2.268, 9.375, 6.136], [1.265, 2.958, 10.33], [5.518, 10.246, 5.727], [3.65, 4.774, 24.346], [8.208, 1.321, 18.626], [6.134, 10.023, 22.579], [7.609, 3.024, 23.966], [8.887, 6.047, 20.154], [7.545, 3.6, 17.458], [8.653, 4.897, 15.414], [0.884, 3.02, 22.58], [3.652, 8.272, 24.343], [6.132, 3.025, 22.583], [8.857, 3.032, 22.378], [3.652, 1.273, 24.343], [7.773, 3.654, 12.894], [5.02, 4.774, 22.873], [3.61, 10.026, 22.386], [-0.167, 3.34, 18.545], [3.955, 2.146, 16.105], [0.885, 6.52, 22.582], [1.21, 1.268, 24.393], [8.904, 1.276, 24.332], [5.927, 3.921, 15.107], [-0.229, 4.771, 22.865], [6.426, 1.239, 16.918], [6.464, 8.275, 24.394], [1.209, 4.768, 24.395], [-0.33, 1.29, 20.724], [6.668, 8.715, 17.254], [9.484, 5.944, 18.118], [-0.138, 4.418, 16.934], [-0.226, 8.27, 22.863], [3.606, 6.526, 22.388], [4.861, 4.824, 20.727], [4.494, 8.284, 20.709], [0.486, 4.419, 14.717], [6.097, 1.025, 18.931], [4.89, 1.229, 20.746], [3.481, 6.346, 20.298], [-0.225, 1.27, 22.862], [6.465, 1.273, 24.393], [7.716, 7.524, 19.33], [6.723, 6.008, 16.924], [9.005, -0.268, 20.152], [3.873, 3.041, 20.318], [1.21, 8.272, 24.394], [4.719, 10.092, 18.703], [6.134, 6.523, 22.584], [0.887, 10.021, 22.577], [6.029, 4.852, 18.565], [0.522, 7.865, 17.45], [8.185, 0.744, 12.509], [8.903, 4.776, 24.339], [9.222, 3.215, 14.264], [8.905, 8.272, 24.334], [7.61, 6.522, 23.967], [3.605, 3.029, 22.388], [8.857, 6.525, 22.378], [6.463, 4.773, 24.396], [2.355, 3.02, 23.972], [7.611, 10.022, 23.964], [5.022, 1.273, 22.872], [8.86, 10.024, 22.378], [2.357, 10.02, 23.969], [-0.397, 8.4, 20.596], [6.518, 8.337, 15.3], [7.017, 10.006, 19.996], [0.724, 3.034, 20.174], [2.356, 6.52, 23.972], [5.023, 8.274, 22.871], [5.899, 8.404, 19.113], [5.356, 2.936, 18.917], [-0.208, 4.765, 20.812], [8.804, 7.832, 17.436], [8.104, 2.113, 17.022], [7.448, 4.852, 19.946], [2.517, 9.212, 13.121], [3.369, 3.731, 16.26], [0.792, 8.425, 19.013], [4.924, 6.604, 18.869], [4.134, 7.093, 12.582], [1.83, 3.974, 16.976], [6.931, 5.26, 15.377], [9.529, 9.457, 18.418], [1.787, 7.169, 19.714], [3.151, 4.267, 14.607], [2.069, 6.549, 14.253], [3.334, 7.736, 13.781], [9.722, 2.571, 16.253], [2.373, 1.733, 20.055], [7.773, 2.015, 15.106], [8.49, 8.017, 15.554], [10.25, 2.33, 12.864], [2.404, 4.426, 20.064], [6.579, 6.504, 14.304], [5.736, 1.867, 15.106], [8.269, 4.591, 11.534], [1.801, 9.744, 19.102], [4.37, 4.649, 17.232], [3.387, -0.202, 20.267]]}, "run_times": ["melt and quench of 2 cells with the learned potential PET-MAD, 64 runs (170 atoms): 3,135 to 6,532 s each on 4 vCPUs (AMD EPYC).", "r²SCAN relaxation, 127 runs (170 atoms): 95 to 1,466 s each on 16 vCPUs (AMD EPYC, Intel Xeon).", "HSE06 single point, 4 runs (170 atoms): 606 to 835 s each on 16 vCPUs (AMD EPYC)."]}